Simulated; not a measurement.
{"material": "amorphous Zn₅₅Ga₂₈Zr₁₇ oxide", "nominal_atomic_percent": {"Ga": 12.12, "O": 56.71, "Zn": 23.81, "Zr": 7.36}, "how_its_cells_were_made": "The learned potential PET-MAD-S 1.6 cooled 6 melts of about 99 atoms (starting temperature 3000 to 3200 K) at 66 to 71 K/ps, with its pressure corrected to DFT's, to 45% of their starting temperature, and then to 300 K in a few ps. VASP, in r²SCAN+rVV10 without spin, then relaxed each glass's atoms and volume at 0 K. Springs kept the hot anions from pairing. So fast a quench leaves more disorder than a real glass has, and the composition may really crystallise or unmix.", "cell": "Number 6 of 6. One cell's values scatter about the glass's.", "atoms_in_the_cell": {"Ga": 12, "O": 58, "Zn": 24, "Zr": 8}, "structure": {"method": "A learned potential's quench, last relaxed in r²SCAN+rVV10 by our DFT code.", "cubic_cell_side_angstrom": 10.686, "positions_angstrom": {"Ga": [[3.36, 8.97, 4.73], [9.98, 9.78, 8.74], [6.78, 7.81, 1.74], [7.84, 0.74, 7.61], [2.15, 1.82, 0.7], [5.91, 3.36, 6.85], [2.14, 7.73, 2.37], [6.32, 4.11, 4.15], [1.57, 8.01, 9.88], [7.91, 7.26, 9.58], [5.69, 5.6, 10.45], [6.79, 6.07, 7.27]], "O": [[2.65, 8.02, 8.41], [9.76, 7.35, 5.06], [0.26, 10.02, 7.2], [0.3, 6.9, 7.5], [6.47, 0.93, 10.48], [9.96, 5.65, 2.1], [0.92, 1.72, 10.04], [4.53, 7.92, 5.67], [8.06, 4.16, 3.48], [0.36, 8.36, 2.21], [3.62, 1.12, 10.53], [0.65, 4.75, 4.32], [7.58, 7.35, 3.28], [2.46, 3.45, 1.43], [3.87, 5.84, 9.93], [8.77, 8.44, 8.47], [6.09, 9.55, 1.91], [10.59, 2.61, 1.9], [8.15, 2.82, 1.07], [5.29, 3.83, 2.44], [5.24, 5.69, 4.21], [4.97, 10.5, 5.1], [10.41, 0.05, 3.84], [5.31, 2.82, 5.15], [5.17, 5.06, 7.35], [2.32, 10.36, 5.29], [4.77, 9.49, 10.09], [1.67, 4.38, 9.11], [7.66, 5.75, 0.12], [0.51, 6.52, 10.31], [3.64, 10.6, 7.55], [5.97, 3.75, 10.28], [1.86, 2.06, 6.74], [4.65, 1.12, 2.21], [9.05, 0.68, 9.06], [10.54, 4.38, 6.82], [4.65, 2.23, 7.66], [7.54, 2.61, 7.56], [0.38, 9.4, 10.12], [7.23, 4.66, 5.93], [8.17, 8.3, 0.51], [2.45, 5.93, 2.11], [6.37, 10.42, 7.93], [8.45, 10.42, 6.2], [2.55, 5.38, 6.44], [5.4, 6.72, 1.25], [1.8, 7.72, 4.48], [3.59, 8.85, 2.91], [9.56, 3.67, 9.59], [7.01, 7.65, 6.35], [9.77, 2.27, 5.06], [2.66, 8.4, 0.64], [2.58, 2.2, 4.3], [1.96, 0.3, 1.78], [9.26, 0.37, 1.31], [7.2, 1.44, 2.95], [6.13, 6.96, 9.02], [8.33, 5.7, 8.3]], "Zn": [[7.58, 10.25, 0.66], [5.76, 9.3, 6.53], [4.15, 5.97, 5.75], [1.52, 2.58, 8.45], [5.91, 0.18, 3.52], [0.27, 10.07, 1.27], [1.62, 0.62, 3.68], [8.98, 6.01, 3.8], [3.71, 2.78, 2.92], [0.83, 4.41, 2.44], [8.86, 3.63, 6.17], [6.24, 7.35, 4.6], [4.33, 7.79, 9.34], [10.58, 8.78, 4.05], [4.33, 5.65, 2.48], [8.82, 8.42, 6.48], [1.0, 3.2, 5.42], [10.23, 0.48, 5.82], [9.95, 7.24, 1.03], [2.32, 5.12, 0.24], [3.28, 5.17, 8.21], [8.41, 4.68, 1.53], [7.68, 3.97, 9.33], [2.08, 9.54, 7.33]], "Zr": [[10.49, 5.34, 8.61], [0.87, 6.24, 5.69], [9.17, 1.8, 3.09], [4.87, 0.61, 9.01], [3.68, 1.35, 5.97], [6.16, 2.33, 1.2], [4.01, 10.01, 1.19], [9.69, 1.97, 10.63]]}}, "density": {"method": "The volume that VASP's r²SCAN+rVV10 gave after the learned potential's quench.", "known_error": "It was 4% from the measured density (root mean square) in 45 oxide glasses and dense films.", "g_per_cm3": 5.53}, "thermal_conductivity": {"method": "Calculated by the harmonic theory of Allen and Feldman, in r²SCAN+rVV10 without spin, by our plane-wave PAW DFT code. That relaxed the cell's atoms again at its volume, to 0.003 eV/Å, and found its force constants by perturbation theory, at 500 eV and Γ. They were interpolated to 4×4×4 wavevectors, with the long-ranged forces of the Born charges. A mode's diffusivity sums its couplings to the others by the heat flux, and we gave that sum's delta function a Gaussian's standard deviation of 0.98 meV, which is four spacings of the lower half of the modes. The modes have Bose–Einstein statistics, and the structure is frozen at every temperature. Anharmonicity, the long free paths of sound waves, any electrons' heat and a film's interfaces are left out.", "known_error": "It usually reads low, and it failed its check on films. For about 55 bulk oxide glasses at room temperature, it gave a median 0.8 of the measured value, and 0.65 to 1.1 for eight in ten. About a quarter of those were measured as diffusivities, which we multiplied by our own heat capacities. For 19 oxide and nitride films the median was 0.8 too, but that range was 0.5 to 1.6, and it predicted the changes between one laboratory's films no better than assuming none. In–Zn and In–Ga–Zn oxides read 0.45 to 0.75, and no oxide of Hf or Zr could be checked. Other temperatures are nearly unchecked, and the cold values can be much lower still, as Si₃N₄'s was at 100 K.", "at_300_k_w_per_m_k": 0.88, "along_x_y_and_z_at_300_k_w_per_m_k": [0.872, 0.852, 0.917], "by_temperature_w_per_m_k": {"100 K": 0.487, "150 K": 0.647, "200 K": 0.755, "250 K": 0.829, "300 K": 0.88, "400 K": 0.943, "500 K": 0.977, "600 K": 0.997}}, "dielectric_response": {"method": "Perturbation theory in r²SCAN+rVV10 by our DFT code, on a shifted 2×2×2 mesh, with the ions' part from the harmonic modes at Γ. One soft mode can dominate that part in a cell.", "known_error": "These weren't themselves checked against measurements. In 356 oxide cells both constants were a median 2% above those of a method in VASP, whose static constant erred by about 25% against measured oxides. That one was 1.6 to 1.8 times too high for five of nine films with much La or Zr, and only 0.4 to 0.6 of the four highest measured constants, those of Nb₂O₅, SrTa₂O₆, LaLuO₃ and a bismuth borate.", "electronic_dielectric_constant": 4.09, "static_dielectric_constant": 16.7, "mean_born_charges_e": {"Ga": 2.94, "O": -2.19, "Zn": 2.16, "Zr": 4.97}}, "run_times": ["r²SCAN+rVV10 relaxation, perturbation theory with a field and Allen–Feldman sums in our DFT code (102 atoms): 707 s on 16 vCPUs (AMD EPYC)."]}